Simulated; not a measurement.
{"formula": "Ba4AuGa", "space_group": "P4/mmm", "property": "magnetic ground state among collinear orders", "method": {"name": "r²SCAN+rVV10", "program": "dft", "known_error": "On metals with no moment on V to Ni or in an f shell in our tests, it told rightly whether a magnet has a net moment or is an antiferromagnet in 4 of 7, gave moments to 7 of 18 that have no magnetic order, and made weak magnets' moments several times too large. Its competing phases and elements may have used any of our builds. Put on one zero, their energies agreed within 0.13 meV per atom in nine of ten, but about one magnetic run in fifty ended in another state."}, "notes": ["The moments are spins alone, and a site's is that within a sphere whose radius is about 0.4 of its atom's shortest bond.", "A label such as Ba1 counts that element's sites, in the structure's order.", "The values with spin–orbit coupling rest on a further run, with no atom moved and the spins started along c. All the others leave it out.", "r²SCAN+rVV10 can give a metal moments that are too large, or that the real one lacks, and can choose the wrong order."], "caution": "Some of these results are doubtful; see the notes after them.", "structure": {"cell": {"a": 4.055, "c": 15.345}, "sites": [["Ba", "2g", 0, 0, 0.375], ["Ba", "2h", 0.5, 0.5, 0.1213], ["Au", "1a", 0, 0, 0], ["Ga", "1d", 0.5, 0.5, 0.5]], "relaxed_in": "r²SCAN+rVV10", "starting_structure": "a calculated one from the Alexandria database"}, "values": {"magnetic_order": "ferromagnetic", "kind_of_order_is_decided_in_this_method": true, "net_moment_μB_per_formula_unit": 1.0, "magnetisation_T": 0.046, "site_moments_μB": {"Ba1": 0.04, "Ba2": 0.06, "Au": 0.03, "Ga": 0.18}, "spin_polarisation_at_fermi_level_percent": -24, "with_spin_orbit": {"sizes_of_spin_moments_μB": {"Ga": 0.19}, "net_spin_moment_μB_per_formula_unit": 1.03}, "without_it_on_the_same_k_points": {"sizes_of_spin_moments_μB": {"Ga": 0.19}, "net_spin_moment_μB_per_formula_unit": 1.12}, "list_of_orders": [{"order": "parallel spins", "energy_meV_per_magnetic_atom": 0}, {"order": "spins opposed in none of the Ga–Ga pairs at 4.05 Å and all at 15.36 Å", "energy_meV_per_magnetic_atom": 6.0}, {"order": "spins opposed in all of the Ga–Ga pairs at 4.05 Å and none at 15.36 Å", "energy_meV_per_magnetic_atom": 48}, {"order": "no moments", "energy_meV_per_magnetic_atom": 54}]}, "ground_state": {"method": "r²SCAN+rVV10", "program": "dft", "energy_above_hull_meV_per_atom": 15}, "notes_on_the_results": {"notes": ["By their coarse meshes of k-points, the list's energies can be several meV off.", "The polarisation is averaged over about 0.1 eV, and is negative since it favours the minority spin.", "This is the lowest state found from eight collinear starts. The list's distances and energies, per Ga, are from rougher runs with fewer k-points, on the structure relaxed from parallel spins. With the two compared states relaxed and with the full k-points, the best other state lies 4.0 meV per Ga higher. Most of the moment lies outside the spheres of the atoms that count as magnetic, so these energies aren't couplings between those atoms' spins."]}}